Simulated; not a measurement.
{"formula": "La3Ga3Al2SnO14", "space_group": "P321", "property": "Seebeck coefficient against doping and temperature", "of": {"carriers": "electrons"}, "method": {"name": "Boltzmann equation at a constant relaxation time, on r²SCAN's bands with spin–orbit coupling", "program": "The DFT code and BoltzTraP2 26.3.1", "known_error": "In our only tests with gaps over 1 eV in r²SCAN, on three oxides and TiCoSb, whose gaps reach 2.2 eV, it fell short of all 14 measured coefficients, typically by a third."}, "notes": ["BoltzTraP2 interpolated the bands from 42 k-points that symmetry leaves distinct, and misses further points near the edges by about 3 meV.", "Each mass is that of one parabolic band with as many electrons and the same conductivity or Seebeck coefficient.", "The values without an axis are for grains of all orientations side by side.", "While one sign of carrier conducts, the coefficient depends on how the relaxation time changes with energy, and not on its length. The second set of values has scattering in proportion to the density of states, which in doped crystals missed measurements by more, nearly always falling short, and sometimes had the wrong sign.", "The highest power factor is sought among the dopings of 10¹⁷ to 10²¹ per cm³ that give the coefficient the carriers' own sign, and leave the Fermi level within 0.5 eV of the gap.", "Doping only moves the Fermi level in the static crystal's bands, which is crude at 10²¹ per cm³. Phonon drag and polarons are left out, and whether the crystal can be so doped or so heated isn't calculated.", "The remaining notes are on the crystal's structure and ground state.", "The gap in r²SCAN is typically 20 to 30% too narrow, by our tests."], "caution": "Some of these results are doubtful; see the notes after them.", "values": {"net_doping_per_cm3": [1e+18, 1e+19, 1e+20, 1e+21], "seebeck_coefficient_microvolt_per_K": {"300 K": [-394, -204, -64, null], "600 K": [-485, -290, -118, null], "900 K": [-538, -341, -158, null]}, "seebeck_coefficient_with_scattering_by_density_of_states_microvolt_per_K": {"300 K": [-343, -159, -37, null], "600 K": [-432, -238, -75, null], "900 K": [-482, -286, -106, null]}, "seebeck_coefficient_by_axis_microvolt_per_K": {"a": {"300 K": [-393, -204, -64, null], "600 K": [-484, -288, -116, null], "900 K": [-535, -338, -154, null]}, "c": {"300 K": [-394, -205, -65, null], "600 K": [-487, -292, -122, null], "900 K": [-543, -347, -166, null]}}, "conductivity_over_relaxation_time_1e18_per_ohm_m_s": {"300 K": [0.059, 0.58, 5.4, null], "600 K": [0.056, 0.55, 5.2, null], "900 K": [0.052, 0.52, 4.8, null]}, "conductivity_over_relaxation_time_by_axis_1e18_per_ohm_m_s": {"a": {"300 K": [0.058, 0.57, 5.2, null], "600 K": [0.055, 0.54, 5.0, null], "900 K": [0.05, 0.5, 4.6, null]}, "c": {"300 K": [0.061, 0.61, 5.6, null], "600 K": [0.058, 0.58, 5.4, null], "900 K": [0.055, 0.55, 5.2, null]}}, "fermi_level_above_the_conduction_band_bottom_eV": {"300 K": [-0.05, 0.02, 0.16, null], "600 K": [-0.16, -0.04, 0.14, null], "900 K": [-0.29, -0.11, 0.11, null]}, "conductivity_mass_in_electron_masses": {"300 K": [0.48, 0.48, 0.53, null], "600 K": [0.51, 0.51, 0.55, null], "900 K": [0.54, 0.55, 0.59, null]}, "seebeck_mass_in_electron_masses": {"300 K": [0.46, 0.46, 0.47, null], "600 K": [0.47, 0.47, 0.48, null], "900 K": [0.47, 0.47, 0.47, null]}, "highest_power_factor_over_relaxation_time_1e10_W_per_m_K2_s": {"300 K": 2.7, "600 K": 7.3, "900 K": 12}, "doping_at_that_power_factor_per_cm3": {"300 K": 3e+19, "600 K": 7e+19, "900 K": 1e+20}, "seebeck_coefficient_at_that_power_factor_microvolt_per_K": {"300 K": -138, "600 K": -140, "900 K": -153}, "gap_of_these_bands_eV": 4.47}, "structure": {"cell": {"a": 8.248, "c": 5.129}, "sites": [["La", "3e", 0.4299, 0, 0], ["Ga", "3f", 0.7525, 0, 0.5], ["Al", "2d", "1/3", "2/3", 0.4638], ["Sn", "1a", 0, 0, 0], ["O", "2d", "1/3", "2/3", 0.8024], ["O", "6g", 0.0857, 0.2286, 0.7603], ["O", "6g", 0.1529, 0.6877, 0.3126]], "relaxed_in": "r²SCAN", "starting_structure": "a calculated one from the Materials Project"}, "ground_state": {"method": "r²SCAN", "program": "dft", "energy_above_hull_meV_per_atom": 17, "magnetic_order": "none"}, "notes_on_the_results": {"notes": ["The bands have a gap of 4.47 eV, against a gap of 4.49 eV without spin–orbit coupling. r²SCAN puts empty f bands too low and filled ones too high, so these results would be unreliable if the narrow f bands of La lay near a band edge, which this calculation doesn't tell.", "Within 0.3 eV of their bottom, the conduction bands have minima at Γ (one valley).", "A null Seebeck coefficient at one doping is where the Fermi level would lie over 0.5 eV beyond the gap, which wasn't calculated."]}, "run_times": {"this_property": ["r²SCAN+SOC single point with band energies, 3 runs (23 atoms, 36 k-points): from 9 s (bands at 3 k-points) to 75 s (bands at 52 k-points) on 16 vCPUs, summing to 2.0 min.", "BoltzTraP2, band interpolation and Boltzmann transport (23 atoms, 54 bands, 42 irreducible k-points): 16 s on 4 vCPUs (AMD EPYC).", "BoltzTraP2, band interpolation and search for valleys (23 atoms, 54 bands, 42 irreducible k-points): 4 s on 4 vCPUs (AMD EPYC).", "Together these used 33 vCPU-minutes."]}}